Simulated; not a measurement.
{"material": "amorphous SiO₂/largely crystalline HfO₂ with an oxide layer of 75% Ta and 25% Y", "family": "dipole layers between amorphous silica and largely crystalline hafnia", "design": {"dopant": "Ta", "codopant": "Y", "share": 25}, "added_cations_1e14_per_cm2": {"Ta": 5.44, "Y": 1.81}, "method": "Learned potentials made this structure. NEP89 quenched the two films, and PET-MAD relaxed them, and then, with every mass set to 25 u, melted the middle of the stack at 5000 K, held it at 3200 K for 4.5 ps, cooled it to 1400 K in 9 ps and then to 100 K, and relaxed it. r²SCAN at 500 eV (PAW, Γ point, dipole correction) then relaxed it for up to 12 steps, towards 0.12 eV/Å. Atoms tagged 0 stayed where the potentials put them, and those tagged 2 moved as one body. The undoped stacks' and crystalline oxides' values were calculated beforehand in the DFT code, with the same PAW files. A threshold shift is the vacuum step of a blank, which is the same stack with a layer of HfO₂, less this stack's.", "check_against_measurements": "This method missed its check: for six elements, differences between mean shifts were 0.32 V off, where 0.25 was allowed and predicting no change gives 0.44. That supports a large change's direction, and not its size. The other quantities are unchecked. Measured with Y alone, in other stacks: −0.14 V for 0.1 nm of its oxide, and −0.22 V for 0.7 nm (Zheng et al., IEEE Transactions on Electron Devices, 2022).", "limits": "There is no silicon channel, gate metal or fixed charge, and the layer was put at the interface by hand. The potentials have no explicit long-range electrostatics. PET-MAD's energies favour large dipoles more than r²SCAN's do, so it probably exaggerates differences between layers. The slab's free faces can set its gap. The melt's height is fixed by an assumed volume for each oxide, which the added thickness mostly repeats.", "note": "This is one small glass. Its step scatters from glass to glass by 0.6 to 1.2 V, depending on the layer, so only the mean of many is a prediction. A state's shares are as the DFT code divides it among the atoms, and another division would give other shares.", "zero_of_the_shifts": "The blank only adds HfO₂ to HfO₂, which should shift nothing, yet its vacuum step lies 0.26 ± 0.05 V from that of the stack with no layer, for an unknown cause. So the zero of these shifts is unsure by about that much, and those from the blank were mostly more negative than the measured ones. This layer's mean shift is negative from the blank and positive from the stack with no layer, so the calculation doesn't show which way it moves a threshold.", "threshold_shift_of_all_cells_V": {"mean": -0.207, "standard_error": 0.069, "cells": 126, "mean_from_the_stack_with_no_layer": 0.056}, "r2SCAN": {"vacuum_step_hafnia_less_silica_eV": -2.19, "slab_gap_eV": 3.247, "highest_filled_state_shares": {"O": 0.95, "Si": 0.04, "Hf": 0.0, "Ta": 0.0, "Y": 0.0}, "lowest_empty_state_shares": {"O": 0.36, "Si": 0.0, "Hf": 0.16, "Ta": 0.48, "Y": 0.0}, "threshold_shift_V": 0.64, "largest_force_left_eV_per_angstrom": 0.087, "dopants": {"Ta": {"effective_coordination_number": 4.79, "oxygen_bond_angstrom": 1.927, "share_of_its_oxygens_on_Si": 0.12, "share_of_its_oxygens_on_Hf": 0.6}, "Y": {"effective_coordination_number": 5.6, "oxygen_bond_angstrom": 2.262, "share_of_its_oxygens_on_Si": 0.36, "share_of_its_oxygens_on_Hf": 0.36}}, "Si_O_Si_bridges": 46, "oxygens_on_one_Si": 5, "O_O_bonds": 0}, "structure_from_the_learned_potentials": {"cell_angstrom": [10.5, 10.5, 30.0], "elements": "O O Si O O O O O O O Si O O O Si Si O O Si Si O O Si Si O O Si O Si Si O Si Si Si Si Si O Si Si O Si O Si O O O O O Si O O O O O O Si O O O O O O O Si O O Si O O O O O Hf O O Hf O O O O O Hf Hf Hf O Hf O O O O Hf O O O Hf O O Hf Hf O O O O O O O Hf O O O Hf Hf Hf O O O O O O O O Hf O O O Hf Hf Hf O Hf O Hf O O Hf O O O O Hf Hf Hf O O Ta Ta O O O O Ta O Ta O Ta Ta O O O Y O O O O O Y O O O O", "tags": "01011101001011010000100101111100011100000000010100001111011111011111100021121221221111222221221111221121121221112112212122112112122221121122122111111111111111111111111111", "positions_angstrom": [[8.918, 8.432, 8.601], [3.248, 0.944, 12.414], [9.775, 1.052, 7.367], [7.751, 10.235, 10.343], [9.474, 8.584, 11.297], [5.419, 0.806, 11.388], [4.837, 8.443, 8.199], [9.831, 8.982, 14.035], [6.283, 1.078, 8.814], [0.777, 1.049, 6.78], [6.324, 7.997, 11.944], [5.702, 6.305, 5.77], [0.728, 0.507, 11.518], [4.809, 6.451, 10.148], [7.134, 6.383, 6.642], [1.829, 0.018, 12.653], [3.78, 4.45, 5.515], [2.109, 9.531, 5.655], [1.842, 8.138, 6.496], [5.511, 2.351, 8.169], [7.422, 8.61, 12.961], [2.535, 3.349, 7.469], [4.111, 5.93, 6.166], [8.675, 3.38, 10.63], [6.579, 3.515, 7.946], [2.634, 9.226, 12.15], [0.437, 1.453, 10.221], [3.077, 5.751, 12.014], [9.015, 8.286, 12.851], [8.366, 8.759, 10.1], [4.159, 5.885, 7.79], [8.142, 3.76, 7.668], [2.794, 3.078, 9.038], [9.696, 5.337, 12.545], [1.899, 4.723, 11.576], [0.635, 3.293, 13.979], [8.94, 2.442, 7.067], [2.239, 0.499, 6.353], [9.228, 8.556, 7.01], [8.087, 7.658, 6.241], [5.133, 6.892, 8.633], [8.111, 5.044, 6.643], [3.501, 2.99, 6.204], [4.367, 2.756, 9.238], [4.866, 2.257, 6.694], [10.139, 2.719, 10.844], [2.849, 6.98, 5.847], [5.045, 4.114, 11.739], [3.508, 9.333, 8.528], [3.264, 0.193, 7.634], [6.653, 6.576, 8.185], [2.259, 8.384, 8.065], [7.103, 7.79, 10.522], [0.486, 5.518, 11.57], [1.707, 3.472, 12.688], [4.023, 10.11, 11.558], [0.204, 7.961, 6.553], [2.318, 4.247, 10.071], [7.5, 2.293, 10.816], [5.73, 6.537, 12.494], [5.067, 8.94, 11.976], [6.822, 2.6, 13.851], [8.663, 4.085, 9.179], [6.695, 0.948, 10.389], [3.654, 9.939, 9.979], [8.538, 4.509, 11.772], [4.64, 5.631, 11.549], [1.842, 1.843, 9.525], [9.983, 2.078, 14.029], [9.102, 10.183, 6.758], [2.8, 1.732, 5.422], [9.939, 0.973, 8.987], [10.443, 7.995, 24.151], [3.57, 5.049, 19.039], [0.072, 5.242, 18.908], [6.943, 2.747, 24.154], [3.346, 7.678, 18.634], [1.696, 4.04, 24.526], [3.443, 1.272, 22.764], [5.105, 7.844, 20.556], [10.441, 9.246, 22.568], [3.443, 2.745, 24.152], [5.454, 1.03, 19.093], [10.345, 8.976, 20.533], [4.78, 6.439, 16.911], [7.003, 3.908, 20.489], [8.693, 1.601, 24.578], [3.443, 6.522, 22.766], [6.944, 6.522, 22.766], [8.692, 9.29, 24.526], [8.693, 5.409, 23.053], [8.688, 10.432, 20.977], [10.444, 6.524, 22.762], [1.692, 1.599, 24.576], [1.814, 6.109, 19.035], [6.578, 8.047, 15.586], [5.263, 10.364, 20.748], [8.812, 1.228, 19.415], [3.443, 7.996, 24.153], [5.193, 1.599, 24.577], [1.484, 7.807, 20.247], [1.177, 7.966, 16.125], [10.442, 1.273, 22.765], [2.24, 5.6, 16.962], [5.363, 0.302, 17.174], [5.194, 6.849, 24.578], [5.202, 6.551, 18.919], [6.942, 9.245, 22.569], [10.442, 3.996, 22.571], [6.551, 8.045, 18.465], [6.971, 8.889, 20.338], [7.135, 9.384, 16.735], [6.944, 7.994, 24.153], [1.712, 5.049, 20.894], [10.427, 10.394, 19.075], [5.189, 4.04, 24.526], [8.69, 4.042, 24.528], [2.076, 2.433, 20.324], [6.943, 1.272, 22.766], [5.14, 2.604, 20.341], [8.695, 6.849, 24.578], [5.193, 0.159, 23.053], [8.716, 7.932, 20.348], [8.72, 2.636, 20.791], [3.443, 3.996, 22.568], [3.558, 3.796, 20.553], [10.332, 3.999, 20.407], [1.692, 0.16, 23.05], [6.731, 5.034, 18.736], [5.193, 5.41, 23.054], [5.192, 9.29, 24.526], [8.692, 0.161, 23.053], [6.943, 3.994, 22.57], [5.3, 5.141, 20.934], [3.367, 8.992, 20.306], [1.691, 9.29, 24.524], [7.15, 2.447, 18.865], [8.653, 5.092, 20.931], [3.443, 9.244, 22.569], [10.443, 2.746, 24.154], [3.18, 3.746, 16.244], [1.692, 5.41, 23.054], [1.692, 6.849, 24.578], [7.23, 10.43, 18.908], [8.196, 1.89, 14.777], [3.099, 7.283, 16.281], [9.243, 9.475, 16.681], [1.437, 0.159, 16.954], [10.498, 2.373, 18.949], [10.169, 4.59, 13.895], [3.449, 0.465, 16.614], [1.738, 10.376, 20.814], [6.823, 3.813, 17.215], [3.556, 9.183, 16.099], [1.557, 1.118, 19.04], [0.32, 9.509, 15.642], [3.726, 1.644, 15.252], [1.355, 10.49, 14.205], [9.061, 6.693, 13.058], [4.692, 2.597, 13.195], [4.299, 4.244, 14.741], [1.499, 3.27, 15.316], [5.103, 3.212, 17.169], [7.547, 0.25, 15.192], [3.416, 0.052, 18.904], [5.687, 6.228, 14.807], [3.551, 6.909, 14.618], [2.766, 2.127, 17.759], [7.087, 4.97, 15.866], [8.216, 2.613, 16.509]]}, "structure_after_r2SCAN": {"cell_angstrom": [10.5, 10.5, 30.0], "elements": "O O Si O O O O O O O Si O O O Si Si O O Si Si O O Si Si O O Si O Si Si O Si Si Si Si Si O Si Si O Si O Si O O O O O Si O O O O O O Si O O O O O O O Si O O Si O O O O O Hf O O Hf O O O O O Hf Hf Hf O Hf O O O O Hf O O O Hf O O Hf Hf O O O O O O O Hf O O O Hf Hf Hf O O O O O O O O Hf O O O Hf Hf Hf O Hf O Hf O O Hf O O O O Hf Hf Hf O O Ta Ta O O O O Ta O Ta O Ta Ta O O O Y O O O O O Y O O O O", "tags": "01011101001011010000100101111100011100000000010100001111011111011111100021121221221111222221221111221121121221112112212122112112122221121122122111111111111111111111111111", "positions_angstrom": [[8.918, 8.432, 8.601], [3.312, 0.97, 12.278], [9.775, 1.052, 7.367], [7.86, 10.267, 10.35], [9.557, 8.516, 11.242], [5.516, 0.798, 11.369], [4.837, 8.443, 8.199], [10.086, 8.909, 13.923], [6.283, 1.078, 8.814], [0.777, 1.049, 6.78], [6.407, 8.034, 11.915], [5.702, 6.305, 5.77], [0.751, 0.474, 11.465], [4.792, 6.541, 10.148], [7.134, 6.383, 6.642], [1.917, 0.051, 12.54], [3.78, 4.45, 5.515], [2.109, 9.531, 5.655], [1.842, 8.138, 6.496], [5.511, 2.351, 8.169], [7.561, 8.599, 12.899], [2.535, 3.349, 7.469], [4.111, 5.93, 6.166], [8.722, 3.396, 10.629], [6.579, 3.515, 7.946], [2.711, 9.226, 12.121], [0.45, 1.453, 10.195], [3.167, 5.766, 11.998], [9.146, 8.237, 12.806], [8.418, 8.77, 10.091], [4.159, 5.885, 7.79], [8.142, 3.76, 7.668], [2.794, 3.078, 9.038], [9.812, 5.313, 12.561], [1.989, 4.766, 11.524], [0.862, 3.294, 13.908], [8.94, 2.442, 7.067], [2.239, 0.499, 6.353], [9.228, 8.556, 7.01], [8.087, 7.658, 6.241], [5.133, 6.892, 8.633], [8.111, 5.044, 6.643], [3.501, 2.99, 6.204], [4.367, 2.756, 9.238], [4.866, 2.257, 6.694], [10.182, 2.725, 10.833], [2.849, 6.98, 5.847], [5.17, 4.163, 11.586], [3.508, 9.333, 8.528], [3.264, 0.193, 7.634], [6.653, 6.576, 8.185], [2.259, 8.384, 8.065], [7.123, 7.847, 10.472], [0.565, 5.544, 11.556], [1.859, 3.488, 12.586], [4.103, 10.104, 11.532], [0.204, 7.961, 6.553], [2.348, 4.295, 10.015], [7.55, 2.304, 10.811], [5.864, 6.544, 12.403], [5.155, 8.975, 12.042], [7.021, 2.565, 13.698], [8.663, 4.085, 9.179], [6.775, 0.953, 10.357], [3.724, 9.941, 9.967], [8.63, 4.494, 11.811], [4.72, 5.672, 11.509], [1.86, 1.846, 9.528], [10.244, 2.07, 13.848], [9.102, 10.183, 6.758], [2.8, 1.732, 5.422], [9.939, 0.973, 8.987], [10.903, 7.885, 23.814], [3.969, 4.929, 18.66], [0.55, 5.058, 18.583], [7.403, 2.637, 23.817], [3.794, 7.601, 18.364], [2.156, 3.93, 24.189], [3.903, 1.162, 22.427], [5.542, 7.742, 20.283], [10.901, 9.136, 22.231], [3.903, 2.636, 23.815], [5.857, 0.96, 18.82], [10.75, 8.858, 20.214], [5.155, 6.374, 16.638], [7.484, 3.841, 20.163], [9.153, 1.491, 24.241], [3.903, 6.413, 22.429], [7.404, 6.412, 22.429], [9.152, 9.18, 24.189], [9.153, 5.3, 22.716], [9.109, 10.323, 20.634], [10.904, 6.414, 22.425], [2.152, 1.489, 24.239], [2.224, 6.04, 18.724], [7.027, 7.928, 15.421], [5.706, 10.268, 20.459], [9.23, 1.114, 19.04], [3.903, 7.886, 23.816], [5.653, 1.49, 24.24], [1.903, 7.738, 19.927], [1.541, 7.989, 15.971], [10.902, 1.163, 22.428], [2.6, 5.618, 16.658], [5.768, 0.304, 16.865], [5.654, 6.74, 24.241], [5.634, 6.459, 18.631], [7.402, 9.135, 22.232], [10.902, 3.887, 22.234], [6.938, 7.971, 18.185], [7.401, 8.801, 20.025], [7.473, 9.385, 16.455], [7.404, 7.885, 23.816], [2.185, 5.01, 20.581], [10.865, 10.272, 18.793], [5.649, 3.93, 24.189], [9.15, 3.932, 24.191], [2.347, 2.446, 20.042], [7.403, 1.163, 22.429], [5.521, 2.5, 20.058], [9.155, 6.739, 24.241], [5.653, 0.049, 22.716], [9.135, 7.822, 20.003], [9.194, 2.508, 20.428], [3.903, 3.886, 22.231], [3.961, 3.704, 20.205], [10.852, 3.803, 20.06], [2.152, 0.05, 22.714], [7.177, 4.964, 18.422], [5.653, 5.3, 22.716], [5.652, 9.18, 24.189], [9.152, 0.051, 22.716], [7.403, 3.885, 22.233], [5.727, 5.043, 20.586], [3.822, 8.895, 20.003], [2.151, 9.18, 24.187], [7.537, 2.372, 18.599], [9.132, 4.958, 20.601], [3.903, 9.134, 22.232], [10.903, 2.636, 23.817], [3.514, 3.765, 16.051], [2.152, 5.3, 22.716], [2.152, 6.74, 24.241], [7.614, 10.347, 18.593], [8.437, 1.787, 14.489], [3.493, 7.298, 16.015], [9.567, 9.617, 16.531], [1.853, 0.16, 16.792], [10.913, 2.228, 18.552], [10.372, 4.583, 13.89], [3.845, 0.476, 16.349], [2.19, 10.314, 20.502], [7.228, 3.71, 16.925], [3.935, 9.19, 15.839], [1.968, 0.995, 18.765], [0.623, 9.496, 15.476], [4.049, 1.638, 14.973], [1.534, 10.577, 14.12], [9.14, 6.653, 13.091], [4.893, 2.58, 12.974], [4.576, 4.252, 14.532], [1.791, 3.237, 15.204], [5.492, 3.204, 16.86], [7.84, 0.104, 14.803], [3.866, -0.041, 18.632], [6.12, 6.13, 14.629], [3.962, 6.934, 14.368], [3.264, 2.079, 17.562], [7.572, 4.835, 15.566], [8.513, 2.364, 16.274]]}, "run_times": ["melt and quench of 2 cells with the learned potential PET-MAD, 64 runs (170 atoms): 2,291 to 6,774 s each on 4 vCPUs (AMD EPYC, Intel Xeon).", "r²SCAN relaxation, 128 runs (170 atoms): 118 to 1,296 s each on 16 vCPUs (AMD EPYC, Intel Xeon).", "HSE06 single point, 4 runs (170 atoms): 442 to 1,157 s each on 16 vCPUs (AMD EPYC)."]}